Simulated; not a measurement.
{"formula": "Lu2Mo2C3", "space_group": "C2/m", "property": "Bader charges", "method": {"name": "r²SCAN, with Bader's analysis of the density", "program": "our DFT code", "known_error": "In our tests on over 100 crystals, our DFT code's and VASP's mean charges of an element differed by 0.01 e in the median, and by about 0.3 e at most, in perchlorates, where our DFT code's match a calculation with all the electrons."}, "notes": ["Sites are numbered by element in the order of the structure's list, and are given only where an element's atoms differ by 0.05 e or more.", "A Bader charge is not an oxidation state: in a salt it's usually smaller, and in an alloy it also counts how the atoms share the space.", "Our own script averages the atoms' charges, and gives any maximum of the density on a bond between two like atoms of a non-metal or metalloid to those atoms.", "Electrons between the atoms, as in an electride, count as an atom's unless the density has a maximum there."], "caution": "The crystal's structure or ground state is in some doubt; see the notes after the results.", "values": {"mean_charges_e": {"Lu": 1.69, "Mo": 0.9, "C": -1.73}, "charges_of_unlike_sites_e": {"C1": -1.77, "C2": -1.71}, "mean_basin_volumes_Å3": {"Lu": 13.7, "Mo": 15.9, "C": 12.9}}, "structure": {"cell": {"a": 11.206, "b": 3.328, "c": 5.576, "beta": 109.27}, "sites": [["Lu", "4i", 0.3841, 0, 0.6822], ["Mo", "4i", 0.1476, 0, 0.8667], ["C", "2a", 0, 0, 0], ["C", "4i", 0.2697, 0, 0.2476]], "relaxed_in": "r²SCAN", "starting_structure": "a calculated one from the Materials Project"}, "ground_state": {"method": "r²SCAN", "program": "our DFT code", "energy_above_hull_meV_per_atom": 44, "magnetic_order": "none"}, "notes_on_the_results": {"notes": ["The remaining notes are on the crystal's structure and ground state.", "The crystal lies 44 meV per atom above another structure of this formula, one built by analogy with a form of Tb₂Mo₂C₃, in space group C2/m too but with its atoms arranged differently."]}, "run_times": {"this_property": ["Our DFT code, r²SCAN single point with Bader charges (7 atoms, 972 k-points): 16 s on 16 vCPUs (AMD EPYC)."]}}